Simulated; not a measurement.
{"formula": "Cs2SrEuSb2", "space_group": "P-4m2", "property": "relaxed structure and formation energy", "method": {"name": "r²SCAN+rVV10", "program": "dft"}, "notes": ["A learned potential took the relaxation's first steps, and DFT finished it. No distortion of lower symmetry was looked for, except any that an order of spins or orbitals brings, so the crystal may be unstable against one.", "The values with spin–orbit coupling rest on a further run, with no atom moved and the spins started along c. All the others leave it out.", "The hull is built from a list of measured and predicted phases of these elements, in the same method. Most of those were relaxed by a learned potential and then loosely by DFT, which in a few left the potential's cell as it was.", "Our list of phases has no other structure of this formula, so none was compared.", "r²SCAN can make the volume of a compound of divalent Eu 5% too small.", "Its gap is called direct or indirect in the zone of the magnetic cell, which is twice as large as the crystal's primitive cell and folds its bands. r²SCAN puts europium's filled 4f states too high, so the real gap may be much wider than r²SCAN's.", "With spin–orbit coupling a gap in r²SCAN+rVV10 is usually too narrow, so it needn't be nearer the real one than the gap without.", "r²SCAN+rVV10 can choose the wrong magnetic order, or give one to a crystal that really has none."], "structure": {"cell": {"a": 5.616, "c": 8.792}, "sites": [["Cs", "2g", 0, 0.5, 0.3687], ["Sr", "1a", 0, 0, 0], ["Eu", "1b", 0.5, 0.5, 0], ["Sb", "2g", 0, 0.5, 0.8051]], "relaxed_in": "r²SCAN+rVV10", "before_relaxation": {"source": "a calculated one from the Open Quantum Materials Database", "space_group": "P-4m2", "cell": {"a": 5.669, "c": 8.863}, "sites": [["Cs", "2g", 0, 0.5, 0.3654], ["Sr", "1a", 0, 0, 0], ["Eu", "1b", 0.5, 0.5, 0], ["Sb", "2g", 0, 0.5, 0.8075]]}}, "values": {"formation_energy_eV_per_atom": -0.982, "energy_above_hull_meV_per_atom": 2, "cohesive_energy_eV_per_atom": 2.9, "band_gap_eV": 0.69, "gap_is_direct": true, "least_direct_gap_eV": 0.69, "density_g_per_cm3": 4.48, "volume_Å3_per_atom": 46.22, "magnetic_order": "antiferromagnetic", "kind_of_order_is_decided_in_this_method": true, "net_moment_μB_per_formula_unit": 0.0, "formation_energy_with_spin_orbit_eV_per_atom": -0.982, "band_gap_with_spin_orbit_eV": 0.39, "dimensions_of_bonding": 3, "is_polar": false, "nearest_neighbours_Å": {"Eu–Sb": 3.29, "Sr–Sb": 3.29, "Cs–Sb": 3.84}, "neighbours": {"Cs": "5 Sb (1 at 3.84 and 4 at 4.25 Å), 2 Sr at 4.29 Å, 2 Eu at 4.29 Å and 4 Cs at 4.59 Å [1 more Sb at 4.96 Å]", "Sr": "4 Sb at 3.29 Å, 4 Eu at 3.97 Å and 4 Cs at 4.29 Å", "Eu": "4 Sb at 3.29 Å, 4 Sr at 3.97 Å and 4 Cs at 4.29 Å", "Sb": "2 Sr at 3.29 Å, 2 Eu at 3.29 Å and 5 Cs (1 at 3.84 and 4 at 4.25 Å) [1 more Cs at 4.96 Å]"}, "lowest_mixture_of_other_formulas": [{"formula": "CsEuSb", "space_group": "P4/nmm", "share_of_atoms": 0.5, "formation_energy_eV_per_atom": -0.966, "structure_is_from": "Alexandria"}, {"formula": "CsSrSb", "space_group": "P4/nmm", "share_of_atoms": 0.5, "formation_energy_eV_per_atom": -1.003, "structure_is_from": "OQMD"}], "energy_above_that_mixture_meV_per_atom": 2}, "notes_on_the_results": {"notes": ["The formation energy is relative to bcc Cs, fcc Sr (ferromagnetic in r²SCAN+rVV10, unlike the real metal; the moments lower that metal by about 8 meV per Sr atom), distorted bcc Eu (antiferromagnetic in r²SCAN+rVV10) and rhombohedral Sb."], "on_the_method": {"known_error": "On compounds with a large volume per atom in our tests, it missed measured formation enthalpies by 0.06 eV per atom and volumes by 1.7% on average. Its competing phases and elements may have used any of our builds. Put on one zero, their energies agreed within 0.13 meV per atom in nine of ten, but about one magnetic run in fifty ended in another state."}}, "run_times": {"relaxation_and_ground_state": ["The learned potential PET-OMat, first guess at the structure, which DFT may not use (6 atoms): 5 s on 4 vCPUs (AMD EPYC).", "r²SCAN+rVV10 single point, 8 runs (spin-polarised): from 16 s (12 atoms, 32 k-points, light settings) to 68 s (6 atoms, 256 k-points) on 4 vCPUs (Intel Xeon), summing to 3.7 min.", "r²SCAN+rVV10 relaxation, 4 runs (spin-polarised): from 12 s (6 atoms, 192 k-points, 2 steps) to 34 s (6 atoms, 64 k-points, 6 steps) on 16 vCPUs (Intel Xeon), summing to 90 s.", "r²SCAN+rVV10 single point with band energies, 3 runs (12 atoms, spin-polarised): from 17 s (96 k-points, bands at 42 k-points) to 22 s (96 k-points, bands at 17 k-points) on 16 vCPUs, summing to 60 s.", "r²SCAN+rVV10+SOC single point with band energies, 2 runs (12 atoms, 36 k-points): 33 s (bands at 10 k-points) and 46 s (with a search for the band edges over many further k-points) on 16 vCPUs (Intel Xeon).", "Together these used 76 vCPU-minutes."]}}